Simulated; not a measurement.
{"material": "amorphous Si₆₅H₃₅ at 2.146 g/cm³", "nominal_atomic_percent": {"H": 35.0, "Si": 65.0}, "how_its_cells_were_made": "Learned potentials (NEPs) cooled 6 melts of about 132 atoms (starting temperature 1800 to 2300 K) at 4.6 to 65 K/ps, at the stated density. Of several coolings of each, the amorphous one of lowest energy was annealed by the learned potential PET-MAD. The amorphous ones were 6 from NEP89. VASP, in r²SCAN+rVV10 without spin, then relaxed each glass's atoms at 0 K. Springs hindered gas molecules from forming while it was hot. The density is an input. So fast a quench leaves far more dangling bonds than a real film has, and the composition may really crystallise or unmix.", "cell": "Number 2 of 6. One cell's values scatter about the glass's.", "atoms_in_the_cell": {"H": 46, "Si": 86}, "structure": {"method": "A learned potential's quench, last relaxed in r²SCAN+rVV10 by our DFT code.", "cubic_cell_side_angstrom": 12.396, "positions_angstrom": {"H": [[2.16, 11.9, 3.38], [4.28, 4.33, 5.85], [7.84, 0.28, 7.54], [10.03, 11.58, 9.8], [7.93, 10.24, 1.58], [0.5, 0.95, 3.71], [9.81, 1.12, 0.84], [12.0, 4.8, 7.37], [7.77, 0.22, 1.23], [10.98, 9.71, 9.81], [9.32, 4.02, 0.24], [2.78, 8.53, 1.7], [10.48, 0.53, 11.53], [9.71, 12.38, 4.55], [0.37, 5.01, 4.92], [8.29, 3.37, 1.59], [8.23, 10.84, 7.53], [11.73, 10.96, 0.46], [0.16, 3.39, 5.81], [6.43, 5.45, 6.25], [10.13, 3.12, 2.94], [8.82, 1.41, 2.98], [8.88, 1.8, 4.93], [10.87, 2.27, 4.64], [1.07, 7.19, 4.32], [12.22, 9.34, 11.14], [7.33, 1.38, 9.53], [8.64, 2.53, 10.73], [11.06, 0.54, 2.77], [9.25, 10.15, 3.61], [6.82, 3.14, 11.28], [1.27, 3.0, 7.28], [9.42, 11.3, 12.22], [7.52, 10.7, 4.28], [11.97, 4.62, 3.0], [7.86, 6.78, 7.8], [8.68, 4.48, 4.82], [9.75, 5.78, 2.46], [2.81, 8.07, 4.0], [2.56, 2.7, 5.91], [12.21, 6.31, 11.03], [1.2, 8.86, 2.98], [7.41, 6.26, 4.21], [9.54, 1.34, 8.05], [4.99, 6.13, 4.51], [11.29, 6.59, 4.62]], "Si": [[2.18, 11.0, 0.4], [2.72, 2.87, 2.36], [2.19, 3.11, 8.43], [1.56, 5.87, 4.76], [9.2, 10.69, 2.23], [3.23, 1.12, 8.95], [3.65, 4.91, 8.15], [2.27, 6.32, 6.96], [2.27, 8.61, 7.26], [5.96, 4.43, 8.41], [0.31, 5.78, 8.24], [6.71, 8.22, 11.8], [9.69, 0.54, 2.19], [7.76, 7.65, 3.76], [3.06, 11.02, 2.6], [5.64, 9.42, 1.0], [9.37, 4.46, 6.14], [9.23, 3.56, 9.84], [0.89, 4.27, 9.91], [5.52, 11.15, 6.72], [9.69, 7.61, 10.44], [8.97, 6.91, 1.86], [0.15, 11.05, 5.02], [11.82, 0.86, 10.97], [11.2, 9.85, 8.33], [5.66, 8.38, 3.08], [10.85, 1.13, 7.36], [5.61, 0.22, 11.71], [5.31, 7.77, 10.01], [2.08, 11.93, 5.96], [11.16, 2.93, 5.94], [9.43, 10.26, 6.87], [9.06, 8.38, 5.57], [5.09, 12.22, 2.87], [6.84, 3.14, 1.76], [8.03, 9.25, 10.17], [11.73, 6.16, 0.05], [6.48, 10.57, 8.78], [6.92, 6.4, 9.07], [6.21, 3.13, 3.95], [6.44, 0.88, 1.3], [0.95, 0.6, 0.35], [3.34, 1.47, 5.64], [0.14, 9.21, 6.51], [8.5, 5.64, 10.61], [11.44, 3.41, 2.3], [5.73, 5.0, 0.97], [12.28, 9.49, 3.28], [2.64, 5.2, 2.82], [7.43, 1.5, 5.0], [9.4, 6.62, 7.04], [10.8, 4.06, 0.18], [11.0, 7.36, 8.54], [11.13, 9.9, 1.3], [8.98, 11.24, 10.8], [5.5, 4.92, 5.22], [4.31, 1.85, 3.64], [1.3, 9.4, 11.28], [2.3, 7.37, 11.65], [3.85, 7.92, 0.83], [10.37, 7.98, 0.3], [4.59, 6.39, 2.34], [2.59, 2.19, 0.14], [6.53, 11.74, 4.66], [2.32, 9.87, 9.21], [3.59, 6.29, 10.07], [4.53, 9.92, 9.84], [11.42, 3.11, 10.54], [1.75, 11.91, 8.29], [0.65, 1.73, 2.44], [3.56, 10.13, 6.07], [4.29, 4.78, 11.62], [1.42, 5.96, 0.94], [3.71, 9.25, 3.97], [4.38, 10.76, 12.01], [5.61, 3.37, 10.43], [4.14, 1.69, 10.93], [11.26, 8.05, 4.89], [7.07, 1.51, 7.23], [8.03, 3.48, 7.8], [7.17, 0.01, 10.08], [2.04, 4.29, 11.9], [10.51, 11.93, 5.7], [11.97, 12.19, 8.88], [7.5, 6.21, 0.21], [4.85, 0.93, 7.33]]}}, "density": {"method": "It's an input.", "g_per_cm3": 2.15}, "pressure": {"method": "The static pressure at that density, in r²SCAN+rVV10 by our DFT code.", "known_error": "It was within 1.5 GPa of VASP's in 19 films. It depends on the quench, and isn't a prediction of a deposited film's stress.", "gpa": 6.1}, "thermal_conductivity": {"method": "Calculated by the harmonic theory of Allen and Feldman, in r²SCAN+rVV10 without spin, by our plane-wave PAW DFT code. That relaxed the cell's atoms again at its volume, to 0.003 eV/Å, and found its force constants by perturbation theory, at 500 eV and the k-point (¼, ¼, ¼). They were interpolated to 4×4×4 wavevectors, with the long-ranged forces of the Born charges. A mode's diffusivity sums its couplings to the others by the heat flux, and we gave that sum's delta function a Gaussian's standard deviation of 1.2 meV, which is four spacings of the lower half of the modes. The modes have Bose–Einstein statistics, and the structure is frozen at every temperature. Anharmonicity, the long free paths of sound waves, any electrons' heat and a film's interfaces are left out.", "known_error": "It failed its check, and can read far too low. For 17 films of silicon nitride, silicon and carbon at room temperature, it gave a median 0.7 of the measured value, and 0.4 to 1.0 for eight in ten. It told them apart no better than one constant does. Hydrogenated silicon came out at a third of the measured value, and a bulk diamond-like carbon at under a tenth. Three carbon films read 0.8 to 1.5 at room temperature, and 0.4 to 0.9 at 100 K.", "at_300_k_w_per_m_k": 0.559, "along_x_y_and_z_at_300_k_w_per_m_k": [0.553, 0.556, 0.568], "by_temperature_w_per_m_k": {"100 K": 0.339, "150 K": 0.433, "200 K": 0.493, "250 K": 0.532, "300 K": 0.559, "400 K": 0.59, "500 K": 0.607, "600 K": 0.617}}, "dielectric_response": {"method": "Perturbation theory in r²SCAN+rVV10 by our DFT code, on a shifted 2×2×2 mesh, with the ions' part from the harmonic modes at Γ. One soft mode can dominate that part in a cell.", "known_error": "These weren't checked against measurements, and defect levels in a quenched cell's gap can inflate them. In 16 cells the electronic constant was a median 7% above that of a method in VASP, and the static one 11%.", "electronic_dielectric_constant": 11.6, "static_dielectric_constant": 13.6, "mean_born_charges_e": {"H": -0.63, "Si": 0.34}}, "run_times": ["r²SCAN+rVV10 relaxation, perturbation theory with a field and Allen–Feldman sums in our DFT code (132 atoms): 1,825 s on 16 vCPUs (AMD EPYC)."]}